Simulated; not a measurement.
{"subject": "Diffusion of one Mn adatom on Al(111) under 1.5% of biaxial compression", "series": ["Adatoms on Al(111) under 1.5% of biaxial compression, in which the adatom changes", "Mn adatoms on Al(111), under strain, in which the biaxial strain changes"], "substrate": "The cell has Al₆₄ and one adatom, in 11.11 × 11.11 Å at 60°, and is 22.4 Å high. It was cut from the fcc crystal (a = 3.990 Å in r²SCAN+rVV10), with close-packed rows along x, and its lowest 32 atoms are held. The clean slab was relaxed in each semilocal method, also from one random shake, which found nothing lower by over 0.02 eV. No other reconstruction was tried, whatever the real face does.", "method": {"r²SCAN+rVV10": "Plane-wave PAW in the DFT code, with a cutoff of 510 eV (the middle of a smooth one), 3 × 3 k-points centred on Γ, Gaussian smearing of 0.15 eV extrapolated to zero, and a dipole correction. Spin is collinear, with a free moment. Each site and saddle is converged to 0.03 eV/Å on DFT's own forces, and each saddle's DFT curvature along its path is negative or nearly zero, unless a doubt says otherwise. Forces had an SCF tolerance of 1e-6 eV an atom, which is looser than the default. Each energy had the default, and the program's search for lower electronic states.", "PBEsol": "Converged in the same way at its own lattice constant (+0.6%), with a cutoff of 420 eV. Its points began at r²SCAN+rVV10's, and it had no search of its own for other sites or paths.", "RPBE": "Converged in the same way at its own lattice constant (+1.9%), with a cutoff of 420 eV. Its points began at r²SCAN+rVV10's, and it had no search of its own for other sites or paths.", "search": "The learned potential PET-OMat-S v1.0.0, corrected to this case's 15 r²SCAN+rVV10 points, proposed the structures. From 6 unlike places it found 2 sites and traced 2 paths between sites, and 4 exchanges with one surface atom, of which DFT followed the lowest if it came within about 0.6 eV of the hops. Every energy here is DFT's, but which sites a saddle joins, and the stability of each point in other directions, rest on that corrected potential. An exchange that DFT didn't follow can still end far below the adatom's lowest site.", "left_out": "The energies have no zero-point or thermal part, and no spin–orbit coupling. The cell is neutral, and the surface has no defects but those named."}, "known_errors": ["No measurement on a strained, capped, alloyed or partly covered metal was compared. Against 87 measured barriers on flat faces, mostly of metals, r²SCAN+rVV10's median error is 26% (0.08 eV), more often too high than too low, which misses our mark of 20%. Between cases that share an adatom or a substrate and differ by over 0.1 eV, it has the right order in 169 of 186 pairs, with a mean error of 47% of the mean difference. The measurements have errors too, and those of different laboratories sometimes differ severalfold. On the 67 that all three have, the median errors are 25% in r²SCAN+rVV10, 26% in PBEsol and 19% in RPBE.", "Against 26 measured adsorption energies of metal atoms, nearly all on metals, r²SCAN+rVV10's median error is 26% (0.53 eV; always guessing the measured median gives 15%), and it binds too strongly in 21. That misses our mark of 10%.", "A harder search from other starts, begun on another potential, was made for 24 random cases of this sort. It changed none of 31 barriers by over 0.03 eV, and 2 more had a value in only one of the searches. Rearranged structures are only met by chance, and it met one over 0.1 eV below the usual search's lowest in 1 of those cases. In one its lowest site was 1.6 eV (20%) higher.", "In 15 random cases on flat metals, two more layers with a finer k-mesh and more vacuum changed barriers by a mean of 0.01 eV (2% of their mean size) and at most 0.03 eV, and adsorption energies by a mean of 0.04 eV (1% or less of their mean size) and at most 0.14 eV. In 1 case the larger cell gave no barrier. In one more the two cells' lowest sites were unlike structures, 2.8 eV apart.", "In 11 random cases on flat metals, a wider cell changed barriers by a mean of 0.01 eV (3% of their mean size) and at most 0.07 eV, and adsorption energies by a mean of 0.04 eV (1% of their mean size) and at most 0.11 eV. In one more the two cells' lowest sites were unlike structures, 1.1 eV apart."], "meanings": "An adsorption energy is from the clean slab and the free atom, and is negative where the atom binds. A barrier for hopping is the highest saddle on the lowest route that was found from the adatom's lowest site to a copy of it, less that site's energy. A structure counts as rearranged, and not as a site, if an atom of the slab has left its place, or if the adatom lies over 2 Å below where it would touch the slab from above (by covalent radii).", "energies_eV": {"barrier for hopping, in the easiest direction": {"r²SCAN+rVV10": 0.034, "PBEsol": 0.038, "RPBE": 0.028}, "adsorption energy": {"r²SCAN+rVV10": -2.092, "PBEsol": -2.511, "RPBE": -1.857}}, "agreement_between_methods": ["The barrier for hopping spans 0.010 eV among these 3 methods, or 30% of their mean size.", "The adsorption energy spans 0.654 eV among these 3 methods, or 30% of their mean size.", "They agree on the sign of each energy that more than one of them gives."], "rates_per_second": {"about": "At 25, 100, 250 and 400 °C, for crossing one copy of that saddle from the site that its barrier counts from, by transition-state theory with no tunnelling or recrossing. Every method takes r²SCAN+rVV10's prefactors, which treat the adatom alone, on a held slab, as a quantum harmonic oscillator. The prefactors haven't been checked against measurements, and an error of 0.1 eV in a barrier changes a rate 49-fold at 25 °C and 5.6-fold at 400 °C.", "hopping, in the easiest direction": {"prefactor": "2.3e12, 2.3e12, 2.3e12, 2.3e12 (from vibrations of 2.5, 2.5 and 4.6 THz at the site, and 2.8 and 4.5 THz across the saddle)", "note": "The barrier is under 3 kT from 25 °C in r²SCAN+rVV10, PBEsol and RPBE. The motion is then no longer by separate hops, and the rate is only a scale.", "r²SCAN+rVV10": "6.2e11, 8.1e11, 1.1e12, 1.3e12", "PBEsol": "5.3e11, 7.2e11, 1.0e12, 1.2e12", "RPBE": "7.9e11, 9.8e11, 1.3e12, 1.4e12", "fastest_over_slowest": "1.5, 1.4, 1.2, 1.2"}}, "routes_in_r²SCAN+rVV10": {"barrier for hopping, in the easiest direction": "Routes of this height span the whole plane. On the corrected potential one of them has 2 moves, of 1.6 and 1.6 Å, and advances by (1.4, 2.4) Å."}, "sites_and_saddles_in_r²SCAN+rVV10": {"lowest site": {"place": "an hcp hollow (above an atom of the second layer)", "nearest_neighbours_A": "3 Al at 2.62", "height_over_the_clean_slab's_outermost_atom_A": 1.98, "most_displaced_atom_of_the_slab": "Al, by 0.08 Å", "adatom's_Hirshfeld_moment_muB": 4.73, "cell's_moment_muB": 4.76, "change_in_the_work_function_eV": -0.31, "atoms_around_the_adatom_A": "Mn 0.00 0.00 0.00; Al -1.44 0.83 -2.03; Al 1.45 0.83 -2.02; Al 0.00 -1.67 -2.02; Al -2.79 -1.61 -1.96; Al 0.00 3.22 -1.96; Al 2.80 -1.61 -1.96"}, "saddle of the hop": {"energy_over_the_lowest_site_eV": 0.034, "place": "0.3 Å from an fcc hollow (above no atom of the second layer)", "nearest_neighbours_A": "2 Al at 2.61, 1 Al at 2.71", "height_over_the_clean_slab's_outermost_atom_A": 2.0, "most_displaced_atom_of_the_slab": "Al, by 0.11 Å", "adatom's_Hirshfeld_moment_muB": 4.74, "cell's_moment_muB": 4.85, "change_in_the_work_function_eV": -0.32, "adatom's_rough_share_of_the_motion_along_the_path": 0.84, "atoms_around_the_adatom_A": "Mn 0.00 0.00 0.00; Al -0.24 1.55 -2.08; Al 1.23 -0.98 -2.08; Al -1.62 -0.93 -1.97; Al 2.53 1.46 -1.95; Al -0.22 -3.35 -2.00; Al -3.01 1.48 -2.00"}, "other site 1": {"energy_over_the_lowest_site_eV": 0.03, "place": "an fcc hollow (above no atom of the second layer)", "nearest_neighbours_A": "3 Al at 2.64", "height_over_the_clean_slab's_outermost_atom_A": 2.01, "most_displaced_atom_of_the_slab": "Al, by 0.07 Å", "adatom's_Hirshfeld_moment_muB": 4.75, "cell's_moment_muB": 4.86, "change_in_the_work_function_eV": -0.32, "atoms_around_the_adatom_A": "Mn 0.00 0.00 0.00; Al 0.00 1.65 -2.06; Al 1.43 -0.83 -2.05; Al -1.44 -0.83 -2.05; Al -2.78 1.60 -2.00; Al 2.78 1.60 -2.00; Al 0.00 -3.22 -2.00"}}, "clean_surface": {"work_function_eV": {"r²SCAN+rVV10": 4.22, "PBEsol": 4.18, "RPBE": 4.03}}, "free_atom": {"moment_muB": {"r²SCAN+rVV10": 5.0, "PBEsol": 5.0, "RPBE": 5.0}}, "run_times": ["r²SCAN+rVV10 relaxation of a bulk metal in the DFT code (1 atoms): 7 s on 8 vCPUs (AMD EPYC).", "r²SCAN+rVV10 relaxation of a clean slab (64 atoms): 66 s on 16 vCPUs (AMD EPYC).", "search for sites and paths on the learned potential PET-OMat-S v1.0.0 (65 atoms): 126 s on 8 vCPUs (Intel Xeon).", "r²SCAN+rVV10 single points that steer the search in the DFT code, 5 runs (65 atoms): 10 to 21 s each on one H100.", "search for sites and paths on the learned potential PET-OMat-S v1.0.0, corrected to the DFT points so far, 3 runs (65 atoms): 93 to 359 s each on 8 vCPUs (AMD EPYC).", "r²SCAN+rVV10 points that settle a minimum, and its search for lower states, in the DFT code, 2 runs (65 atoms): 25 to 26 s each on one H100.", "r²SCAN+rVV10 points that settle a saddle, and its search for lower states, in the DFT code (65 atoms): 33 s on one H100.", "r²SCAN+rVV10 single point of a clean slab, with the search for lower states, in the DFT code (64 atoms): 14 s on one H100.", "r²SCAN+rVV10 states of a free atom in the DFT code (1 atoms): 39 s on 8 vCPUs (AMD EPYC).", "r²SCAN+rVV10 single points for the adatom's vibrations in the DFT code, 2 runs (65 atoms): 21 to 32 s each on one H100.", "PBEsol relaxation of a bulk metal in the DFT code (1 atoms): 5 s on 8 vCPUs (AMD EPYC).", "PBEsol relaxation of a clean slab, 2 runs (64 atoms): 21 to 75 s each on 16 vCPUs (AMD EPYC 9755, Intel Xeon).", "PBEsol single point of a clean slab, with the search for lower states, in the DFT code (64 atoms): 82 s on 16 vCPUs (AMD EPYC 9755).", "PBEsol states of a free atom in the DFT code (1 atoms): 10 s on 8 vCPUs (AMD EPYC).", "PBEsol points that settle a minimum, and its search for lower states, in the DFT code, 2 runs (65 atoms): 29 to 32 s each on one H100.", "PBEsol points that settle a saddle, and its search for lower states, in the DFT code (65 atoms): 26 s on one H100.", "RPBE relaxation of a bulk metal in the DFT code (1 atoms): 6 s on 8 vCPUs (AMD EPYC).", "RPBE relaxation of a clean slab, 2 runs (64 atoms): 14 to 60 s each on 16 vCPUs (AMD EPYC, AMD EPYC 9755).", "RPBE single point of a clean slab, with the search for lower states, in the DFT code (64 atoms): 136 s on 16 vCPUs (AMD EPYC 9755).", "RPBE states of a free atom in the DFT code (1 atoms): 13 s on 8 vCPUs (AMD EPYC).", "RPBE points that settle a minimum, and its search for lower states, in the DFT code, 2 runs (65 atoms): 19 to 24 s each on one H100.", "RPBE points that settle a saddle, and its search for lower states, in the DFT code (65 atoms): 26 s on one H100."]}